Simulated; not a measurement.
{"formula": "KO2", "space_group": "Immm", "property": "relaxed structure and ground state", "method": {"name": "LAK", "program": "VASP 6.6.1", "in_general": "The crystal is relaxed with density functional theory in VASP, a plane-wave PAW code, using LAK, a meta-GGA functional, with spin. DFT starts from a learned potential's guess (PET-MAD or PET-OMat) where that lies near the starting structure, and from the starting structure too where the guess goes far. A few collinear magnetic orders are tried wherever a moment survives, and the relaxation keeps the starting symmetry unless such an order lowers it. All this is at 0 K, for perfectly ordered crystals, without zero-point energy, spin–orbit coupling, a Hubbard U or long-range dispersion forces. VASP gives the energies, forces and stresses, and our own optimiser moves the atoms and the cell, with the stress corrected for the finite cutoff.", "caveats": ["The ground state's runs didn't search the filling of the open d or f shell, so a state of lower energy, perhaps with a gap, may have been missed."]}, "structure": {"cell": {"a": 3.65, "b": 4.044, "c": 6.627}, "sites": [["K", "2a", 0, 0, 0], ["O", "4i", 0, 0, 0.3989]], "relaxed_in": "LAK", "starting_structure": "a measured one from the Crystallography Open Database", "before_relaxation": {"space_group": "I4/mmm", "cell": {"a": 4.033, "c": 6.699}, "sites": [["K", "2a", 0, 0, 0], ["O", "4e", 0, 0, 0.4045]]}}, "values": {"volume_Å3_per_atom": 16.31, "density_g_per_cm3": 2.41, "formation_energy_eV_per_atom": -0.996, "band_gap_eV": 0.0, "magnetic_order": "ferromagnetic", "net_spin_moment_μB_per_formula_unit": 1.0, "largest_atomic_spin_moment_μB": 0.34}, "measured": ["Measured at an unlisted temperature, in space group I4/mmm: a = 4.033 Å and c = 6.699 Å (Abrahams and Kalnajs, Acta Crystallographica 8, 503, 1955; COD 2310803). The relaxed volume is 10.2% smaller. The relaxed crystal is less symmetric than the measured one: its cell's shape differs by strains of up to 6.4%, and its atoms are displaced by up to 0.04 Å."], "notes_on_the_results": {"notes": ["Relaxed KO₂: space group Immm, 3 atoms in the primitive cell, 16.31 Å³ per atom, 2.41 g/cm³", "The crystal began in space group I4/mmm with 3 atoms in the primitive cell, and lost some of that symmetry.", "Neighbours: K has 10 O (2 at 2.64 and 8 at 2.81 Å). O has 1 O at 1.34 Å and 5 K (1 at 2.64 and 4 at 2.81 Å). The shortest K–K distance is 3.65 Å.", "Formation energy: −0.996 eV per atom, from bcc K (space group Im-3m) and O₂ molecules.", "Magnetism: ferromagnetic, with a net moment of 1.00 μB per formula unit (μ₀M = 0.238 T). The moments within atomic spheres, whose radii are about 0.4 of each atom's shortest bond and so grow with it, are O 0.34 μB.", "This is the lowest state found from six collinear starts. On the structure to which parallel spins first relaxed, rougher runs with fewer k-points give the states these energies in meV per O, by the share of O–O pairs that are opposed: parallel, 0; 1/4 at 3.34 Å and half at 3.83 Å, +18.0; half at 3.34 Å and half at 3.83 Å, +28; half at 3.34 Å and all at 3.83 Å, +53. With each relaxed and with the full k-points, the best other state lies 6.0 meV per O higher. The gap depends on that small lead: on the k-points of the final runs in LAK, the opposed order at +6.0 meV per O has a gap of about 0.3 eV, where this one has none. The list leaves out further states, from +64 up.", "Parallel spins gain 11.1 meV per O by a distortion that changes the crystal's symmetry, to which an opposed order led, and the comparison allows for that.", "Band gap (LAK): none, as the valence and conduction bands overlap, by at least 0.13 eV. The density of states at the Fermi level, averaged over about 0.1 eV, is 0.20 per eV per atom. Its spin polarisation is 100%, in favour of the minority spin. It is a half-metal: the majority spin has a gap of 5.25 eV, with the Fermi level 0.81 eV above the gap's lower edge. But its O₂ or O₃ groups have unpaired electrons, which LAK spreads into a band. The superoxides of K, Rb and Cs are really insulators (Kováčik et al., 2012, arXiv:1206.1423), and this crystal may well be one too."]}, "run_times": {"this_calculation": ["VASP, LAK single point, 9 runs: from 18 s (3 atoms, 256 k-points, light settings) to 2.7 min (12 atoms, 64 k-points, spin-polarised, light settings) on 4 vCPUs (AMD EPYC), summing to 13 min.", "VASP, LAK single point, 2 runs (spin-polarised): 3.5 min (6 atoms, 480 k-points) and 3.9 min (3 atoms, 2,352 k-points) on 16 vCPUs (Intel Xeon).", "The learned potential PET-OMat, finite-difference Hessian to precondition DFT's relaxation, 6 runs: from 7 s to 13 s (both of those: 3 atoms) on 4 vCPUs, summing to 51 s.", "VASP, LAK relaxation (3 atoms, 432 k-points, spin-polarised, 3 steps): 1.8 min on 4 vCPUs (AMD EPYC).", "VASP, LAK relaxation, 5 runs (spin-polarised): from 2.9 min (3 atoms, 2,304 k-points, 3 steps) to 11 min (6 atoms, 240 k-points, 5 steps) on 16 vCPUs, summing to 33 min.", "VASP, LAK single point with band energies (3 atoms, 2,352 k-points, bands at 2,728 k-points, spin-polarised): 17 min on 16 vCPUs (AMD EPYC).", "Together these used 16 vCPU-hours."]}}